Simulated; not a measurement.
{"formula": "HfTi2Al2", "space_group": "P4/mbm", "property": "magnetic ground state among collinear orders", "method": {"name": "r²SCAN", "program": "dft", "known_error": "On metals with no moment on V to Ni or in an f shell in our tests, it told rightly whether a magnet has a net moment or is an antiferromagnet in 4 of 7, gave moments to 7 of 18 that have no magnetic order, and made weak magnets' moments several times too large. Its competing phases and elements may have used any of our builds. Put on one zero, their energies agreed within 0.13 meV per atom in nine of ten, but about one magnetic run in fifty ended in another state."}, "notes": ["The moments are spins alone, and a site's is that within a sphere whose radius is about 0.4 of its atom's shortest bond.", "The values with spin–orbit coupling rest on a further run, with no atom moved and the spins started along c. All the others leave it out.", "r²SCAN can give a metal moments that are too large, or that the real one lacks, and can choose the wrong order."], "caution": "Some of these results are doubtful; see the notes after them.", "structure": {"cell": {"a": 7.419, "c": 3.223}, "sites": [["Hf", "2a", 0, 0, 0], ["Ti", "4h", 0.1753, 0.6753, 0.5], ["Al", "4g", 0.3778, 0.8778, 0]], "relaxed_in": "r²SCAN", "starting_structure": "a calculated one from the Alexandria database"}, "values": {"magnetic_order": "antiferromagnetic", "kind_of_order_is_decided_in_this_method": true, "net_moment_μB_per_formula_unit": 0.0, "site_moments_μB": {"Ti": [0.85, -0.85]}, "with_spin_orbit": {"sizes_of_spin_moments_μB": {"Ti": 0.85}}, "without_it_on_the_same_k_points": {"sizes_of_spin_moments_μB": {"Ti": 0.86}}, "list_of_orders": [{"order": "the ground state's order (spins opposed in all of the Ti–Ti pairs at 3.21 Å and none at 3.68 Å)", "energy_meV_per_magnetic_atom": -34}, {"order": "spins opposed in all of the Ti–Ti pairs at 3.21 Å and all at 3.68 Å", "energy_meV_per_magnetic_atom": -23}, {"order": "no moments", "energy_meV_per_magnetic_atom": 0}]}, "ground_state": {"method": "r²SCAN", "program": "dft", "energy_above_hull_meV_per_atom": 65}, "notes_on_the_results": {"notes": ["By their coarse meshes of k-points, the list's energies can be several meV off.", "Spins are opposed in all of the Ti–Ti pairs at 3.22 Å and in none at 3.68 Å.", "This is the lowest state found from nine collinear starts. The list's distances and energies, per Ti, are from rougher runs with fewer k-points, on the structure relaxed from parallel spins. With the two compared states relaxed and with the full k-points, this state lies 38 meV per Ti below the state without moments."]}}